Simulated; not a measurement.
{"formula": "Ca2Sn", "space_group": "Pnma", "property": "point defect", "of": {"defect": "Sn vacancy"}, "method": {"name": "DD-RSH-CAM supercell at one k-point, with the atoms held where r²SCAN left them after a search in PBEsol, and corrected for its size", "program": "VASP 6.6.1, with our DFT code for the band gap and the permittivities, our DFT code for the step to the valence-band top, and pydefect 0.10.1 for the correction", "known_error": "Seven anion vacancies' levels were 0.2 eV from measured ones on average. Any check of this hybrid's levels against measurement, here or in the notes, used r²SCAN's step from the supercell's highest filled level to the valence-band top. None was repeated with the hybrid's own step, which is used here. That step is calculated in our DFT code, and is taken to be the same in VASP."}, "notes": ["Those differ slightly, which adds to the error of any difference between the runs, and can by itself fail a check.", "Each charge's spin was chosen at a k-point that splits degenerate levels, and in PBEsol unless another came close there, so a higher one may be the true one."], "caution": "Some of these results are doubtful; see the notes after them.", "values": {"host_band_gap_eV": 0.33, "stable_charges": [2, 1, 0], "further_charges_may_be_stable": true, "transition_levels": [{"charges": "+2/+1", "above_valence_band_eV": 0.07, "below_conduction_band_eV": 0.26}, {"charges": "+1/0", "above_valence_band_eV": 0.29, "below_conduction_band_eV": 0.03}]}, "structure": {"cell": {"a": 7.926, "b": 5.067, "c": 9.532}, "sites": [["Ca", "4c", 0.0216, 0.25, 0.1839], ["Ca", "4c", 0.1574, 0.25, 0.5715], ["Sn", "4c", 0.2508, 0.25, 0.8921]], "relaxed_in": "r²SCAN", "starting_structure": "a calculated one from the Materials Project"}, "ground_state": {"method": "r²SCAN", "program": "our DFT code", "energy_above_hull_meV_per_atom": 0, "magnetic_order": "none"}, "notes_on_the_results": {"notes": ["Charges from +4 to 0 were calculated, in a supercell of 48 atoms whose images lie 12.4 Å apart. There, at one mean-value k-point, away from Γ, VASP relaxed twelve defect structures with PBEsol, and then, with r²SCAN, the best at each charge that the defect held. A relaxation stops, often at its first step in the second functional, once it is predicted to gain under 4 meV more in the first or 8 meV in the second, and that gain is counted. One that runs out of steps may have up to 50 meV left. The size correction (after Kumagai and Oba) uses a static permittivity of 22 to 26 by axis, from our DFT code's perturbation theory with r²SCAN. That functional gives this crystal a direct gap of only 0.31 eV, so the permittivity is a rough one, from a coarse k-mesh that avoids the points of high symmetry.", "VASP then ran DD-RSH-CAM on three of the defect's structures and on the perfect cell, with the atoms held. Those are the states that were stable in r²SCAN or might become so, and the hybrid hasn't tested any other charge. The valence-band top is the perfect cell's highest level, moved by DD-RSH-CAM's own step from its k-point to the true top, and the gap of 0.3 eV is DD-RSH-CAM's by our DFT code. These values leave out spin–orbit coupling, which hardly changes the ground state's gap. The step from the perfect cell's highest filled level to the valence-band top is 0.22 eV, by two DD-RSH-CAM runs in our DFT code on r²SCAN's structures: the perfect supercell at its one k-point, and the crystal's own cell on a k-mesh. Having only one k-point shifts that level, usually downwards through the exact exchange, and counting the step from it cancels that error. DD-RSH-CAM's share of exact exchange falls from 100% at short range to 7% at long range, which is the inverse of the crystal's electronic permittivity, and is half way between at 0.4 Å.", "As the Fermi level rises through the gap, the defect's charge goes from +2 to +1, then 0. (+2/+1) lies 0.07 eV above the valence-band top and 0.26 eV below the conduction-band bottom. (+1/0) lies 0.29 eV above the valence-band top and 0.03 eV below the conduction-band bottom. No negative state was found to be stable in the gap.", "Counting from the valence-band top, the study from r²SCAN's energies, in HSE06's gap of 0.4 eV, has (+1/0) at 0.32 eV. That puts (+1/0) 0.08 eV below HSE06's conduction-band bottom.", "At a charge of +2, its 9 nearest Ca (at first 3.14 to 3.69 Å away) move by up to 0.2 Å outwards and 0.2 Å inwards. At a charge of +1, with one unpaired electron and 54% of the atoms' spin on six Ca, its 9 nearest Ca (at first 3.14 to 3.69 Å away) move by up to 0.2 Å outwards and 0.2 Å inwards. At a charge of 0, with two unpaired electrons and 61% of the atoms' spin on eight Ca, its 9 nearest Ca (at first 3.14 to 3.69 Å away) move by up to 0.2 Å outwards and 0.3 Å inwards.", "No run was made at a negative charge, since the search stops where PBEsol shows no level of the defect's own for more electrons, so such a state isn't ruled out. That near the valence-band top, and at so high a charge, (+2/+1) may not lie in the gap at all, given the error of the correction for the cell's size.", "The charge +1 is stable by only 0.11 eV, which is within this method's error, so it may not be stable at all.", "The remaining notes are on the crystal's structure and ground state.", "In r²SCAN, a gap as narrow as this crystal's is often half the real one, or less."]}, "run_times": {"this_property": ["Our DFT code, r²SCAN DFPT permittivity and Born charges with their ground state (12 atoms, 108 k-points, further k-points of its own for the field's response): 75 s on 16 vCPUs (AMD EPYC).", "Our DFT code, RPA@r²SCAN dielectric matrix at one q-point with its ground state (12 atoms, 2 k-points, 1,597 empty bands, 150 eV screening cutoff): 59 s on 16 vCPUs (AMD EPYC).", "Our DFT code, DD-RSH-CAM single point (12 atoms, 54 k-points): 4.9 min on 16 vCPUs (AMD EPYC).", "Our DFT code, DD-RSH-CAM's screened stand-in single point with band energies (12 atoms, 54 k-points, bands at 3 k-points): 4.3 min on 16 vCPUs (AMD EPYC).", "Our DFT code, r²SCAN single point (12 atoms, 45 k-points): 11 s on 4 vCPUs (AMD EPYC).", "Our DFT code, HSE06 single point with band energies (12 atoms, 54 k-points, bands at 3 k-points): 4.5 min on 16 vCPUs (AMD EPYC).", "Our DFT code, r²SCAN single point with band energies (12 atoms, 54 k-points, bands at 4 k-points): 12 s on 4 vCPUs (AMD EPYC).", "Our DFT code, r²SCAN DFPT permittivity and Born charges with their ground state (12 atoms, 45 k-points): 3.5 min on 16 vCPUs (AMD EPYC).", "Our DFT code, r²SCAN DFPT Γ-point phonons with their ground state (12 atoms, 45 k-points): 17 min on 16 vCPUs (AMD EPYC).", "pydefect, finite-size charge corrections, 13 runs: 2 s each on 4 vCPUs (AMD EPYC), summing to 26 s.", "Our DFT code, DD-RSH-CAM single point of the perfect supercell for the step to the valence-band top (48 atoms, 1 k-point): 19 s on 16 vCPUs (Intel Xeon).", "Our DFT code, DD-RSH-CAM single point with band edges for the step to the valence-band top (12 atoms, 60 k-points): 20 s on 16 vCPUs (Intel Xeon).", "Its runs, timed or not, include those on the perfect crystal, and the semilocal search for the defect's structures."]}}